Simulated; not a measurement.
{"formula": "YAlC", "space_group": "Cmcm", "property": "Seebeck coefficient against doping and temperature", "of": {"carriers": "holes"}, "method": {"name": "Boltzmann equation at a constant relaxation time, on HSE06's bands with spin–orbit coupling, as our own script fitted them to its levels and r²SCAN's", "program": "The DFT code and BoltzTraP2 26.3.1", "known_error": "In our tests on five undoped semimetals at 300 K, it had the wrong sign in two, and missed the measured coefficients by 8 to 79 μV/K, while it gave another, Fe₂VAl, a false gap of about 1 eV. In later tests with the DFT code on ScAs and WSi₂, whose bands overlap by over 1 eV, it had the right signs, and missed their small coefficients by up to 7 μV/K. Our only test on a doped crystal whose bands overlap by over 0.1 eV in r²SCAN was Cu₃SbSe₄, which is really a semiconductor, and there it missed measured coefficients by up to 370 μV/K."}, "notes": ["Each mass is that of one parabolic band with as many holes and the same conductivity or Seebeck coefficient. Those are of the holes alone, and count the undoped crystal's own among them.", "The values without an axis are for grains of all orientations side by side.", "While one sign of carrier conducts, the coefficient depends on how the relaxation time changes with energy, and not on its length. The second set of values has scattering in proportion to the density of states, which in doped crystals missed measurements by more, nearly always falling short, and sometimes had the wrong sign. Among undoped semimetals it had the measured sign in CoSi, NbP, NbAs, TaAs and ScAs, but on r²SCAN's bands not in Fe₂VAl.", "Doping only moves the Fermi level in the static crystal's bands, which is crude at 10²¹ per cm³. Phonon drag and polarons are left out, and whether the crystal can be so doped or so heated isn't calculated."], "caution": "Some of these results are doubtful; see the notes after them.", "values": {"net_doping_per_cm3": [1e+18, 1e+19, 1e+20, 1e+21], "seebeck_coefficient_microvolt_per_K": {"300 K": [-9, -9, -10, 4], "600 K": [-15, -15, -15, 2], "900 K": [-17, -17, -17, 1]}, "seebeck_coefficient_with_scattering_by_density_of_states_microvolt_per_K": {"300 K": [0, 0, 0, 4], "600 K": [5, 5, 5, 5], "900 K": [8, 8, 8, 5]}, "seebeck_coefficient_by_axis_microvolt_per_K": {"a": {"300 K": [-21, -21, -24, 14], "600 K": [-34, -34, -36, 6], "900 K": [-37, -37, -37, 1]}, "b": {"300 K": [-7, -7, -7, 3], "600 K": [-11, -11, -11, 2], "900 K": [-11, -11, -11, 2]}, "c": {"300 K": [-6, -6, -6, 2], "600 K": [-10, -10, -10, 1], "900 K": [-13, -13, -12, 0]}}, "conductivity_over_relaxation_time_1e18_per_ohm_m_s": {"300 K": [170, 170, 160, 140], "600 K": [160, 160, 160, 140], "900 K": [160, 160, 160, 150]}, "conductivity_over_relaxation_time_by_axis_1e18_per_ohm_m_s": {"a": {"300 K": [110, 110, 100, 62], "600 K": [100, 100, 98, 71], "900 K": [100, 100, 98, 80]}, "b": {"300 K": [130, 130, 130, 110], "600 K": [130, 130, 130, 110], "900 K": [130, 130, 130, 120]}, "c": {"300 K": [260, 260, 260, 240], "600 K": [260, 260, 260, 240], "900 K": [270, 260, 260, 250]}}, "undoped_seebeck_coefficient_microvolt_per_K": {"300 K": -9, "600 K": -15, "900 K": -17}, "undoped_seebeck_coefficient_with_scattering_by_density_of_states_microvolt_per_K": {"300 K": 0, "600 K": 5, "900 K": 8}, "undoped_seebeck_coefficient_by_axis_microvolt_per_K": {"a": {"300 K": -20, "600 K": -34, "900 K": -37}, "b": {"300 K": -7, "600 K": -11, "900 K": -11}, "c": {"300 K": -6, "600 K": -10, "900 K": -13}}, "undoped_conductivity_over_relaxation_time_1e18_per_ohm_m_s": {"300 K": 170, "600 K": 160, "900 K": 160}, "undoped_conductivity_over_relaxation_time_by_axis_1e18_per_ohm_m_s": {"a": {"300 K": 110, "600 K": 100, "900 K": 100}, "b": {"300 K": 130, "600 K": 130, "900 K": 130}, "c": {"300 K": 260, "600 K": 260, "900 K": 270}}, "undoped_carriers_of_each_sign_per_cm3": {"300 K": 8.3e+20, "600 K": 8.5e+20, "900 K": 8.8e+20}, "fermi_level_below_the_valence_band_top_eV": {"300 K": [0.73, 0.74, 0.75, 0.92], "600 K": [0.74, 0.74, 0.75, 0.92], "900 K": [0.75, 0.75, 0.76, 0.93]}, "conductivity_mass_in_electron_masses": {"300 K": [0.37, 0.37, 0.37, 0.39], "600 K": [0.37, 0.37, 0.37, 0.39], "900 K": [0.37, 0.37, 0.37, 0.39]}, "seebeck_mass_in_electron_masses": {"300 K": [0.39, 0.39, 0.39, 0.73], "600 K": [0.44, 0.44, 0.45, 0.67], "900 K": [0.48, 0.48, 0.5, 0.64]}, "highest_power_factor_over_relaxation_time_1e10_W_per_m_K2_s": {"300 K": 0.21, "600 K": 0.063, "900 K": 0.0046}, "doping_at_that_power_factor_per_cm3": {"300 K": 1e+21, "600 K": 1e+21, "900 K": 1e+21}, "seebeck_coefficient_at_that_power_factor_microvolt_per_K": {"300 K": 4, "600 K": 2, "900 K": 1}, "overlap_of_these_bands_eV": 1.26}, "structure": {"cell": {"a": 3.401, "b": 11.404, "c": 5.036}, "sites": [["Y", "4c", 0, 0.1723, 0.25], ["Al", "4c", 0, 0.4293, 0.25], ["C", "4c", 0, 0.8277, 0.25]], "relaxed_in": "r²SCAN+rVV10", "starting_structure": "a calculated one from the Materials Cloud three-dimensional crystals database, as copied in the data set Massive Atomic Diversity"}, "ground_state": {"method": "r²SCAN+rVV10", "program": "dft", "energy_above_hull_meV_per_atom": 4, "magnetic_order": "none"}, "notes_on_the_results": {"notes": ["The bands are r²SCAN's, corrected by a fit to HSE06's own levels at 90 k-points. Near the edges the fit misses a point that is left out of it by about 12 meV, on average.", "The bands have an overlap of 1.26 eV, against an overlap of 1.09 eV in r²SCAN with spin–orbit coupling. A narrow gap or an overlap can change much with the method, and these results with it.", "Within 0.3 eV of their top, the valence bands have maxima at a point near k = (0, 0.89, 0) (2 valleys) and at a point near k = (0.18, 0.99, 0) (2 valleys, 0.27 eV lower). Here k is in the reciprocal axes of the conventional cell. Valleys with a barrier of under 15 meV between them count as one.", "BoltzTraP2 interpolated the bands from 796 k-points that symmetry leaves distinct, and misses further points in and around the overlap by about 6 meV.", "If the real crystal has a gap, even HSE06 may leave it too narrow or closed, since the structure was relaxed without one, which can move the bonds that set it.", "The undoped crystal's own electrons and holes change the coefficient by 10 μV/K or more up to 10²¹ per cm³ at 300 K, up to 10²¹ at 600 K and up to 10²¹ at 900 K, and the second set's often at heavier doping and lower temperature too. Those values, of which some even have their sign reversed, hang on the overlap, and on giving electrons and holes the same relaxation time.", "The undoped values hang on the overlap, and the coefficient above all on the assumption that electrons and holes have the same relaxation time. At 600 and 900 K the two sets disagree even in its sign, so the bands alone don't settle it.", "The highest power factor is sought among the dopings of 10¹⁷ to 10²¹ per cm³ that give the coefficient the carriers' own sign, and leave the Fermi level within 0.5 eV of the overlap. At 300, 600 and 900 K it is still rising at one of those limits. At 300, 600 and 900 K its coefficient is under 100 μV/K in size, so the carriers' own conduction of heat would leave a poor thermoelectric."]}, "run_times": {"this_property": ["r²SCAN single point, 2 runs (6 atoms): 5 s (120 k-points) and 12 s (900 k-points) on 4 vCPUs (AMD EPYC).", "r²SCAN single point with band energies (6 atoms, 480 k-points, bands at 374 k-points): 9 s on 16 vCPUs (AMD EPYC).", "r²SCAN+SOC single point with band energies, 8 runs (6 atoms, 560 k-points): from 7 s (bands at 22 k-points) to 19 s (bands at 254 k-points) on 16 vCPUs, summing to 1.8 min.", "Gaussian-process model of a hybrid's correction to the bands, 4 runs: 1 s each on 4 vCPUs, summing to 4 s.", "HSE06+SOC single point with band energies, 3 runs (6 atoms, 72 k-points, light settings): from 4.0 min (bands at 20 k-points) to 4.4 min (bands at 28 k-points) on 16 vCPUs (AMD EPYC), summing to 12 min.", "BoltzTraP2, band interpolation and Boltzmann transport (6 atoms, 7 bands, 796 irreducible k-points): 35 s on 4 vCPUs (Intel Xeon).", "BoltzTraP2, band interpolation and search for valleys (6 atoms, 7 bands, 796 irreducible k-points): 29 s on 4 vCPUs (Intel Xeon).", "Together these used 3.9 vCPU-hours."]}}